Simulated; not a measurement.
{"material": "amorphous SiO₂/largely crystalline HfO₂ with an oxide layer of 75% Te and 25% Ga", "family": "dipole layers between amorphous silica and largely crystalline hafnia", "design": {"dopant": "Ga", "codopant": "Te", "share": 75}, "added_cations_1e14_per_cm2": {"Ga": 1.81, "Te": 5.44}, "method": "Learned potentials made this structure. NEP89 quenched the two films, and PET-MAD relaxed them, and then, with every mass set to 25 u, melted the middle of the stack at 5000 K, held it at 3200 K for 4.5 ps, cooled it to 1400 K in 9 ps and then to 100 K, and relaxed it. r²SCAN at 500 eV (PAW, Γ point, dipole correction) then relaxed it for up to 12 steps, towards 0.12 eV/Å. Atoms tagged 0 stayed where the potentials put them, and those tagged 2 moved as one body. The undoped stacks' and crystalline oxides' values were calculated beforehand in the DFT code, with the same PAW files. A threshold shift is the vacuum step of a blank, which is the same stack with a layer of HfO₂, less this stack's.", "check_against_measurements": "This method missed its check: for six elements, differences between mean shifts were 0.32 V off, where 0.25 was allowed and predicting no change gives 0.44. That supports a large change's direction, and not its size. The other quantities are unchecked. No measured shift was compared for Ga. No measured shift was compared for Te.", "limits": "There is no silicon channel, gate metal or fixed charge, and the layer was put at the interface by hand. The potentials have no explicit long-range electrostatics. PET-MAD's energies favour large dipoles more than r²SCAN's do, so it probably exaggerates differences between layers. The slab's free faces can set its gap. The melt's height is fixed by an assumed volume for each oxide, which the added thickness mostly repeats.", "note": "This is one small glass. Its step scatters from glass to glass by 0.6 to 1.2 V, depending on the layer, so only the mean of many is a prediction. A state's shares are as the DFT code divides it among the atoms, and another division would give other shares.", "zero_of_the_shifts": "The blank only adds HfO₂ to HfO₂, which should shift nothing, yet its vacuum step lies 0.26 ± 0.05 V from that of the stack with no layer, for an unknown cause. So the zero of these shifts is unsure by about that much, and those from the blank were mostly more negative than the measured ones.", "threshold_shift_of_all_cells_V": {"mean": -0.64, "standard_error": 0.068, "cells": 127, "mean_from_the_stack_with_no_layer": -0.374}, "r2SCAN": {"vacuum_step_hafnia_less_silica_eV": -0.55, "slab_gap_eV": 3.204, "highest_filled_state_shares": {"O": 0.75, "Si": 0.0, "Hf": 0.03, "Ga": 0.0, "Te": 0.22}, "lowest_empty_state_shares": {"O": 0.48, "Si": 0.01, "Hf": 0.05, "Ga": 0.06, "Te": 0.4}, "threshold_shift_V": -0.872, "largest_force_left_eV_per_angstrom": 0.108, "dopants": {"Ga": {"effective_coordination_number": 4.02, "oxygen_bond_angstrom": 1.873, "share_of_its_oxygens_on_Si": 0.0, "share_of_its_oxygens_on_Hf": 0.71}, "Te": {"effective_coordination_number": 3.39, "oxygen_bond_angstrom": 1.927, "share_of_its_oxygens_on_Si": 0.11, "share_of_its_oxygens_on_Hf": 0.58}}, "Si_O_Si_bridges": 47, "oxygens_on_one_Si": 2, "O_O_bonds": 0}, "structure_from_the_learned_potentials": {"cell_angstrom": [10.5, 10.5, 30.0], "elements": "O O Si O O O O O O Si Si O Si Si Si O O O Si O O O Si O O O Si Si O O Si O O O Si O Si O O Si O O O O O Si O Si O Si Si O O Si Si Si O O O O O Si O O O O Si Si O O O O Hf Hf O Hf O O Hf O Hf O O Hf Hf O Hf O Hf O O O O O O Hf O O O O O Hf O Hf O O Hf Hf O O Hf O O O O O O O O O Hf O O O O Hf O O Hf Hf Hf O O Hf O Hf Hf O O O O O Hf O Ga O O Te O Te Te Te O Te O O Ga O O O O O Te O O O O", "tags": "10000100011111010100010000011110100100011101110110011100100100010010101011121212111122212122221111112211112121212221212212112212111122222222112211111111111111111111111", "positions_angstrom": [[5.303, 4.639, 10.278], [2.27, 1.735, 8.52], [4.449, 5.534, 6.322], [8.019, 7.15, 5.329], [8.524, 3.012, 6.554], [10.009, 5.368, 10.484], [5.318, 6.712, 5.581], [0.569, 9.319, 8.769], [6.514, 10.289, 7.82], [2.937, 0.776, 9.635], [2.065, 7.961, 11.906], [5.665, 8.594, 9.694], [0.683, 2.938, 12.856], [2.086, 0.405, 12.43], [6.81, 8.898, 8.637], [6.05, 1.947, 12.057], [5.598, 1.404, 5.956], [8.32, 9.048, 9.276], [6.651, 0.181, 6.221], [6.735, 7.722, 7.527], [9.37, 0.597, 7.973], [3.634, 0.799, 12.775], [8.494, 4.187, 7.666], [1.124, 5.967, 8.445], [9.398, 8.479, 7.02], [2.342, 7.92, 7.298], [1.857, 1.486, 6.932], [9.556, 3.789, 10.336], [4.375, 1.133, 10.29], [2.029, 6.661, 12.907], [7.206, 3.099, 12.219], [7.057, 4.287, 8.367], [4.133, 5.204, 12.531], [2.818, 5.676, 6.228], [5.484, 4.293, 8.711], [1.995, 3.885, 12.951], [4.62, 2.615, 6.454], [8.17, 0.663, 5.785], [8.886, 5.684, 7.25], [5.156, 8.376, 11.188], [1.696, 9.332, 12.705], [3.558, 8.158, 11.296], [1.88, 10.378, 6.7], [5.546, 9.779, 11.951], [0.063, 2.994, 11.352], [0.93, 6.045, 10.04], [4.791, 5.529, 7.917], [2.561, 5.227, 12.292], [8.37, 8.086, 18.959], [1.972, 9.331, 7.933], [1.638, 6.504, 6.978], [8.083, 3.332, 10.855], [10.312, 3.424, 16.754], [5.492, 5.396, 11.71], [9.27, 1.555, 6.65], [6.573, 7.714, 5.907], [1.052, 7.544, 10.695], [0.367, 1.914, 6.373], [4.869, 4.063, 5.722], [5.856, 6.992, 11.695], [4.868, 2.918, 8.056], [9.285, 6.987, 6.368], [3.149, 9.836, 8.925], [6.597, 4.576, 12.54], [9.59, 3.572, 8.694], [6.321, 9.27, 5.435], [4.941, 0.813, 11.786], [9.541, 9.507, 8.276], [1.874, 0.661, 10.848], [3.066, 2.214, 6.134], [2.161, 5.213, 10.716], [0.346, 6.641, 5.976], [4.883, 4.216, 20.526], [8.382, 4.228, 20.556], [1.525, 9.104, 16.131], [3.145, 0.714, 23.134], [3.158, 8.356, 20.791], [8.394, 9.806, 22.655], [4.922, 9.486, 20.573], [6.643, 7.401, 24.668], [8.332, 0.095, 16.875], [4.883, 2.714, 19.046], [10.117, 0.392, 20.919], [6.615, 1.673, 19.301], [10.144, 5.962, 23.145], [3.14, 4.588, 24.618], [8.398, 3.297, 24.241], [8.244, 0.222, 18.947], [4.896, 8.549, 24.239], [6.648, 8.374, 20.787], [1.396, 7.078, 22.852], [4.893, 1.832, 22.848], [4.895, 7.08, 22.85], [3.142, 9.838, 24.602], [10.081, 8.35, 20.771], [8.354, 9.445, 20.548], [3.118, 3.163, 20.777], [8.39, 2.73, 19.015], [3.487, 6.768, 17.013], [4.888, 7.999, 19.076], [10.143, 7.4, 24.668], [3.145, 5.961, 23.145], [1.639, 0.075, 19.079], [1.323, 4.178, 20.551], [3.253, 0.434, 21.004], [10.102, 3.132, 20.846], [6.644, 5.964, 23.142], [3.148, 1.648, 19.329], [10.148, 2.147, 24.661], [9.192, 9.202, 15.609], [8.395, 8.552, 24.24], [6.638, 3.152, 20.782], [8.4, 4.556, 22.662], [1.399, 1.832, 22.843], [1.39, 9.804, 22.654], [4.941, 0.176, 18.931], [6.647, 9.844, 24.611], [8.395, 5.555, 19.078], [4.9, 9.805, 22.656], [10.149, 4.59, 24.619], [1.361, 9.36, 20.602], [3.145, 2.144, 24.668], [6.621, 0.431, 20.971], [10.228, 5.685, 20.966], [4.89, 4.554, 22.662], [4.894, 3.297, 24.243], [5.028, 5.405, 18.874], [6.645, 4.591, 24.613], [10.085, 1.628, 19.308], [6.718, 6.852, 19.265], [10.034, 6.89, 19.228], [3.133, 5.637, 20.977], [8.393, 7.081, 22.85], [10.146, 0.713, 23.135], [6.644, 2.15, 24.664], [1.395, 8.548, 24.239], [6.644, 0.715, 23.136], [3.147, 7.398, 24.671], [10.144, 9.842, 24.61], [8.396, 1.832, 22.848], [6.598, 5.674, 20.984], [6.559, 6.574, 17.215], [1.397, 3.296, 24.241], [1.395, 4.552, 22.66], [4.897, 0.352, 17.001], [8.096, 2.67, 13.453], [1.08, 1.401, 13.212], [0.11, 7.996, 15.572], [0.948, 5.22, 18.734], [6.038, 8.754, 14.97], [3.213, 6.947, 19.265], [5.002, 5.736, 16.604], [4.595, 9.894, 15.417], [8.848, 3.277, 15.222], [10.279, 0.612, 17.472], [10.174, 6.987, 17.081], [1.532, 0.071, 17.2], [10.371, 3.6, 14.103], [6.536, 1.272, 17.163], [1.335, 2.598, 19.138], [8.794, 1.461, 15.506], [6.77, 9.202, 16.649], [1.29, 4.688, 16.843], [1.356, 7.923, 19.076], [3.139, 0.988, 17.204], [2.81, 3.739, 17.165], [5.259, 7.024, 14.975]]}, "structure_after_r2SCAN": {"cell_angstrom": [10.5, 10.5, 30.0], "elements": "O O Si O O O O O O Si Si O Si Si Si O O O Si O O O Si O O O Si Si O O Si O O O Si O Si O O Si O O O O O Si O Si O Si Si O O Si Si Si O O O O O Si O O O O Si Si O O O O Hf Hf O Hf O O Hf O Hf O O Hf Hf O Hf O Hf O O O O O O Hf O O O O O Hf O Hf O O Hf Hf O O Hf O O O O O O O O O Hf O O O O Hf O O Hf Hf Hf O O Hf O Hf Hf O O O O O Hf O Ga O O Te O Te Te Te O Te O O Ga O O O O O Te O O O O", "tags": "10000100011111010100010000011110100100011101110110011100100100010010101011121212111122212122221111112211112121212221212212112212111122222222112211111111111111111111111", "positions_angstrom": [[5.317, 4.608, 10.276], [2.27, 1.735, 8.52], [4.449, 5.534, 6.322], [8.019, 7.15, 5.329], [8.524, 3.012, 6.554], [10.006, 5.337, 10.487], [5.318, 6.712, 5.581], [0.569, 9.319, 8.769], [6.514, 10.289, 7.82], [2.939, 0.773, 9.64], [2.084, 7.921, 11.898], [5.687, 8.538, 9.695], [0.651, 2.875, 12.884], [2.091, 0.361, 12.423], [6.81, 8.898, 8.637], [6.038, 1.901, 12.033], [5.598, 1.404, 5.956], [8.319, 9.05, 9.269], [6.651, 0.181, 6.221], [6.735, 7.722, 7.527], [9.37, 0.597, 7.973], [3.643, 0.732, 12.773], [8.494, 4.187, 7.666], [1.124, 5.967, 8.445], [9.398, 8.479, 7.02], [2.342, 7.92, 7.298], [1.857, 1.486, 6.932], [9.555, 3.755, 10.35], [4.379, 1.101, 10.293], [2.06, 6.621, 12.894], [7.216, 3.014, 12.232], [7.057, 4.287, 8.367], [4.119, 5.082, 12.506], [2.818, 5.676, 6.228], [5.484, 4.293, 8.711], [1.927, 3.871, 12.992], [4.62, 2.615, 6.454], [8.17, 0.663, 5.785], [8.886, 5.684, 7.25], [5.168, 8.321, 11.19], [1.705, 9.29, 12.679], [3.568, 8.114, 11.271], [1.88, 10.378, 6.7], [5.565, 9.726, 11.936], [0.062, 2.956, 11.361], [0.93, 6.01, 10.046], [4.791, 5.529, 7.917], [2.546, 5.167, 12.296], [8.333, 7.328, 19.008], [1.972, 9.331, 7.933], [1.638, 6.504, 6.978], [8.089, 3.288, 10.866], [10.292, 2.845, 16.688], [5.499, 5.318, 11.733], [9.27, 1.555, 6.65], [6.573, 7.714, 5.907], [1.058, 7.506, 10.695], [0.367, 1.914, 6.373], [4.869, 4.063, 5.722], [5.838, 6.925, 11.717], [4.868, 2.918, 8.056], [9.285, 6.987, 6.368], [3.149, 9.836, 8.925], [6.615, 4.5, 12.552], [9.59, 3.572, 8.694], [6.321, 9.27, 5.435], [4.948, 0.753, 11.785], [9.541, 9.507, 8.276], [1.876, 0.652, 10.846], [3.066, 2.214, 6.134], [2.146, 5.155, 10.716], [0.346, 6.641, 5.976], [4.872, 3.448, 20.538], [8.358, 3.46, 20.575], [1.454, 8.451, 16.159], [3.118, -0.081, 23.158], [3.114, 7.583, 20.809], [8.367, 9.01, 22.679], [4.902, 8.708, 20.603], [6.616, 6.605, 24.692], [8.327, -0.423, 16.807], [4.846, 1.933, 19.098], [10.082, -0.379, 20.957], [6.603, 0.914, 19.329], [10.117, 5.166, 23.169], [3.113, 3.792, 24.643], [8.371, 2.502, 24.266], [8.269, -0.523, 18.911], [4.869, 7.753, 24.263], [6.624, 7.606, 20.823], [1.369, 6.282, 22.877], [4.866, 1.037, 22.872], [4.868, 6.284, 22.874], [3.115, 9.042, 24.626], [10.05, 7.588, 20.795], [8.324, 8.696, 20.552], [3.085, 2.405, 20.805], [8.374, 1.982, 19.032], [3.489, 6.031, 16.981], [4.842, 7.209, 19.144], [10.116, 6.604, 24.692], [3.118, 5.165, 23.169], [1.482, -0.639, 19.089], [1.292, 3.422, 20.562], [3.197, -0.357, 21.01], [10.085, 2.357, 20.862], [6.616, 5.169, 23.166], [3.11, 0.89, 19.372], [10.121, 1.352, 24.686], [9.164, 8.638, 15.582], [8.368, 7.756, 24.264], [6.62, 2.372, 20.808], [8.372, 3.761, 22.686], [1.372, 1.036, 22.867], [1.363, 9.008, 22.679], [4.934, -0.609, 18.953], [6.62, 9.048, 24.635], [8.373, 4.799, 19.103], [4.873, 9.009, 22.68], [10.122, 3.794, 24.643], [1.31, 8.616, 20.627], [3.117, 1.349, 24.692], [6.612, -0.349, 20.98], [10.207, 4.913, 20.98], [4.863, 3.758, 22.687], [4.867, 2.501, 24.267], [5.071, 4.614, 18.876], [6.618, 3.795, 24.637], [10.08, 0.875, 19.35], [6.696, 6.09, 19.305], [9.993, 6.149, 19.248], [3.114, 4.893, 20.975], [8.366, 6.285, 22.875], [10.119, -0.083, 23.159], [6.617, 1.355, 24.688], [1.368, 7.752, 24.264], [6.617, -0.081, 23.16], [3.12, 6.602, 24.695], [10.117, 9.046, 24.634], [8.369, 1.036, 22.872], [6.575, 4.887, 21.014], [6.529, 5.933, 17.258], [1.37, 2.501, 24.265], [1.368, 3.757, 22.684], [4.888, -0.392, 17.04], [8.081, 2.485, 13.443], [1.091, 1.346, 13.215], [0.034, 7.378, 15.587], [0.904, 4.489, 18.723], [6.01, 8.08, 14.99], [3.156, 6.202, 19.319], [5.014, 5.035, 16.642], [4.532, 9.138, 15.475], [8.816, 2.865, 15.276], [10.254, 0.087, 17.377], [10.111, 6.399, 17.102], [1.478, -0.562, 17.2], [10.285, 3.429, 14.134], [6.492, 0.602, 17.196], [1.322, 1.88, 19.139], [8.665, 1.03, 15.441], [6.776, 8.605, 16.617], [1.296, 4.072, 16.827], [1.348, 7.162, 19.126], [3.127, 0.257, 17.273], [2.748, 3.041, 17.079], [5.326, 6.326, 15.016]]}, "run_times": ["melt and quench of 2 cells with the learned potential PET-MAD, 64 runs (167 atoms): 2,304 to 5,700 s each on 4 vCPUs (AMD EPYC, Intel Xeon).", "r²SCAN relaxation, 128 runs (167 atoms): 124 to 1,288 s each on 16 vCPUs (AMD EPYC, Intel Xeon).", "HSE06 single point, 3 runs (167 atoms): 437 to 602 s each on 16 vCPUs (AMD EPYC)."]}